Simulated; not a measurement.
{"step": "Ta(CH3)3Cl2* → Ta(CH3)3Cl* + Cl*", "covered_by": "Si*, 18 in the cell, or 11.8 a nm²", "face": "TaSi₂(10-12)", "about": "Part of a network of reactions for the thermal atomic layer deposition of TaSi2 on itself. The slab was cut from the crystal at rev-vdW-DF2's lattice (a = 4.800, c = 6.586 Å), and is 7.6 Å thick, with its lowest 52% of atoms held and Si outermost. In rev-vdW-DF2 it had the lowest surface energy of 24 endings of 6 low-index faces that aren't polar, each in its smallest cell, at chemical potentials midway between those of the film's equilibria with its two neighbouring solids. In rev-vdW-DF2's tests of this slab with Cl, CO and an adatom, a finer k-mesh than the energies' moved an energy of adsorption by up to 0.009 eV (0.6%), a wider cell (where the site was the same) by 0.01 eV (0.7%), and more held layers by 0.06 eV (3.8%), where the percentages are of those energies' mean size.", "method": "Plane-wave PAW DFT in our DFT code. rev-vdW-DF2 made the structures and vibrations, from starts that learned potentials proposed, and r²SCAN+rVV10, optB88-vdW and RPBE are single points on those structures. optB88-vdW is close kin to rev-vdW-DF2, so their agreement shows little. RPBE has no dispersion, so it binds large fragments too weakly, to the slab and to each other. A star marks what is adsorbed. Energies are electronic, with no zero-point energy unless they say so. PET-MAD ran with D3 dispersion. The slab is Ta27Si60, with its lowest 45 atoms held, in a cell of 1.53 nm² by 27.5 Å, with a dipole correction. Its k-mesh is 2×2 shifted for structures and 3×3 shifted for energies, which are extrapolated from a Gaussian smearing of 0.2 eV. Each energy had a search for lower electronic states. rev-vdW-DF2's also tested for a magnet, and the other methods have spin only where it found one. In a bond or a structure the slab's atoms are marked (s) and the layer's (l), and z is from the slab's highest atom under the layer alone. Atoms count as bonded within 1.22 times the sum of their covalent radii plus 0.1 Å, and hollows of different stacking aren't told apart. Wavenumbers are with the slab held still, so by the reduced mass the stretch of a bond to one of its atoms is too low, by up to about half where that atom is much the lighter. The layer is held still too, so the stretch of a heavy atom's bond to one of its light atoms can be several times too low. The layer serves as the surface. Its atoms stay near their places in the lowest arrangement found in which all touch the slab, and none of the slab's moves by over about 1.8 Å. Each energy is taken against that layer alone. Whatever the equation names is added to the whole layer. Whether such a layer would form, or last at a process's temperature, isn't tested here. Each reactant and product is at its lowest found, in a cell of its own with the whole layer.", "the_layer_alone_in_rev-vdW-DF2": {"copies_by_their_bonds": {"Si to 1 Si and 1 Ta": 5, "Si to 3 Si and 1 Ta": 4, "Si to 2 Si and 2 Ta": 4, "Si to 1 Si": 2, "Si to 4 Si and 2 Ta": 1, "Si to 1 Si and 2 Ta": 1, "no bond to the slab": 1}, "contacts_of_bonding_length_between_copies": {"Si–Si": 20}, "it_rebuilds_the_face": "It moves atoms of the slab by up to about 1.6 Å."}, "search": "The learned potential PET-MAD began 18 scans and 40 guesses with the bonds half made, and refined the lowest. DFT tried 2 of its lowest paths, and a lower one may exist. Moves between sites are taken to be faster than the step.", "known_errors": ["Against 15 barriers of small molecules on Ru, Rh, Ir and NiAl, derived from measurements (three are those of functionals that match molecular beams, one of them RPBE), the mean absolute error was 0.41 eV (46% of the mean size) in rev-vdW-DF2, 0.50 (55%) in r²SCAN+rVV10, 0.35 (39%) in optB88-vdW and 0.16 (18%) in RPBE. On average rev-vdW-DF2 put the 7 from the gas 0.56 eV (77%) too low, the 5 splittings on the surface 0.29 eV (31%) too low and the 3 recombinations 0.28 eV (22%) too high. In rev-vdW-DF2, 29 differences between them of over 0.2 eV (0.87 on average) were 58% off, and 86% had the right sign. So rev-vdW-DF2 missed our pass mark (0.2 eV and 25%, with differences under 50% off and 85% right in sign). RPBE met it. Trends between faces are barely tested. No measured case had a halogen, a precursor or a large ligand, or was on Mo or a silicide.", "In all 26 whole reactions that were checked against tabulated enthalpies (of metal halides, carbonyls and RuO₄), all four methods put the way from the gaseous precursor to the film too far uphill, by a mean 1.6 to 1.9 eV a molecule (47% to 57% of the mean size). Their spread doesn't show this error, and how it's shared among the steps is unknown.", "That check is of clean faces. Among spectators only two values were checked, water's binding among O on Ru and CO's barrier to burning among O on Rh (with 0.44 of a layer, against the measured 0.5), and the mean absolute error was 0.18 eV (20% of the mean size) in rev-vdW-DF2, 0.33 (37%) in r²SCAN+rVV10, 0.18 (21%) in optB88-vdW and 0.27 (30%) in RPBE. These are too few for a pass.", "A lower arrangement may exist. A fragment that is no step's reactant has seldom had such a start.", "Of 161 random states and tops on covered faces, a search twice as long from another seed found one lower by over 0.1 eV for 29 (18%), by 1.12 eV at most, and only a higher one for 25. It found one for 1 of the 2 that had none.", "In 14 random cases with no spin in the narrower cells, VASP's r²SCAN+rVV10 gave the saddles' heights over their two ends within 0.008 eV of this program's on average (1.0% of their mean size), and 0.04 eV at worst."], "outcome": "On the lowest proposed path DFT found no saddle, and its start relaxed straight to the products. The top is no stationary point: DFT relaxed it with its reacting coordinates held where PET-MAD's path was highest, and with springs on any other bond within the adsorbate that was about to part.", "top_above_the_reactants_eV": {"covered": {"r²SCAN+rVV10": -0.24, "optB88-vdW": -0.01, "RPBE": -0.16}, "clean": {"rev-vdW-DF2": 0.24, "r²SCAN+rVV10": 0.24, "optB88-vdW": 0.24, "RPBE": 0.22}}, "top_above_the_free_molecule_eV": {"covered": {"r²SCAN+rVV10": -0.97, "optB88-vdW": -0.89, "RPBE": 0.36, "signs": "differ, but only by RPBE's"}, "clean": {"rev-vdW-DF2": -1.01, "r²SCAN+rVV10": -1.02, "optB88-vdW": -0.85, "RPBE": 1.1}}, "rates": {"about": "By transition-state theory, at kT/h over the highest in free energy of the top and the two sides, with no tunnelling, diffusion or count of equivalent paths. Where two fragments meet, a constant is per site, and is to be multiplied by both coverages. The adsorbate's atoms vibrate harmonically on a rigid slab, with imaginary modes and those under 50 cm⁻¹ raised to that, which understates the entropy of what is loosely bound. They leave out the layer's own vibrations and the entropy of its arrangements. The products apart have no energy here, so no rise to them is counted.", "°C": [200, 300, 400], "forward": {"rev-vdW-DF2_zero_point_change_to_the_top_eV": -0.04, "rev-vdW-DF2_prefactor_over_the_top_at_300_°C_per_s": "2.6e+12", "log10_rate_constant_per_s": {"rev-vdW-DF2": [13.0, 13.1, 13.1], "r²SCAN+rVV10": [13.0, 13.1, 13.1], "optB88-vdW": [12.9, 12.9, 12.8], "RPBE": [13.0, 13.1, 13.1], "range": [0.1, 0.2, 0.3], "range_without_RPBE": [0.1, 0.2, 0.3]}}, "from_the_gas": {"about": "Of an ideal gas that is trapped at every collision, and then either leaves or takes this step, on 15 sites a nm².", "collisions_per_site_and_s_at_10_Pa": [4700.0, 4300.0, 3900.0], "log10_chance_per_collision": {"rev-vdW-DF2": [0.0, 0.0, -0.1], "r²SCAN+rVV10": [0.0, 0.0, -0.1], "optB88-vdW": [0.0, 0.0, 0.0], "RPBE": [-11.0, -9.8, -8.9], "range": [11.0, 9.8, 8.9], "range_without_RPBE": [0.0, 0.0, 0.1]}}}, "in_rev-vdW-DF2": {"apart": {"Ta(CH3)3Cl2*": "Ta to 1 Si", "Cl*": "Cl to 1 Si"}, "along_the_path": {"top": {"eV_against_the_top_on_the_structures_mesh": 0.0, "parting_Ta1–Cl15_Å": 3.81, "bonded": "Ta to 1 Si; Cl to 1 Si"}, "after": {"eV_against_the_top_on_the_structures_mesh": -0.02, "parting_Ta1–Cl15_Å": 3.74, "bonded": "Ta to 1 Si; Cl to 1 Si"}}, "at_the_top": {"bonds_to_the_slab_Å": {"Ta1–Si(l)": [2.76], "Cl15–Si(l)": [2.11]}, "own_bonds_Å": {"Ta1–C2": 2.15, "Ta1–C6": 2.1, "Ta1–C10": 2.15, "Ta1–Cl14": 2.29}, "bader_charge_e": -0.34, "bader_charges_e": {"Ta1": 2.13, "C2": -0.46, "C6": -0.51, "C10": -0.46, "Cl14": -0.52, "Cl15": -0.74}, "work_function_eV": {"the_layer_alone": 4.92, "with_it": 4.49}, "wavenumbers_cm-1": "16 22 45 55 75 77 80 98 125 144 154 172 174 197 211 217 315 354 422 458 497 520 531 573 590 596 681 1148 1153 1159 1333 1341 1344 1354 1360 1365 2856 2882 2897 2947 2952 2972 2985 2993 2999", "structure_Å": "Ta1 0.00 0.00 3.58; C2 -1.77 1.15 3.18; H3 -2.33 1.14 4.14; H4 -2.40 0.68 2.41; H5 -1.61 2.20 2.89; C6 -0.49 -2.02 3.92; H7 -0.59 -2.19 5.01; H8 -1.46 -2.26 3.45; H9 0.27 -2.71 3.52; C10 2.08 0.25 3.07; H11 2.38 1.06 2.40; H12 2.38 -0.71 2.60; H13 2.65 0.35 4.01; Cl14 0.24 0.86 5.69; Cl15 1.05 3.66 3.60; Si(l) 0.02 0.20 0.83; Si(l) 1.11 3.94 1.51"}}, "notes": ["Where a top lies below the reactants or the products, the barrier is only the rise to the higher of those.", "In RPBE the reactant lies above the free molecule at this structure, so barriers and rates from that state mean little there."], "notes_on_the_results": {"doubts": ["Another path has a saddle in rev-vdW-DF2, at +0.59 eV from this top."]}, "run_times": ["a search for a fragment's layers with the learned potential PET-MAD (120 atoms): 3,167 s on 16 vCPUs (AMD EPYC).", "anneals by molecular dynamics, and relaxations with a learned potential, and not DFT (105 atoms): 94 s on one shared H100.", "relaxations with a learned potential, and not DFT (105 atoms): 2 s on one shared H100.", "rev-vdW-DF2 relaxation of a slab in our DFT code, 5 runs (105 atoms): 73 to 184 s each on 16 vCPUs (AMD EPYC, Intel Xeon).", "rev-vdW-DF2 single point on a slab in our DFT code, with a search for lower electronic states, 4 runs (105 to 120 atoms): 32 to 802 s each on 16 vCPUs (AMD EPYC, Intel Xeon).", "a search for a fragment's poses with the learned potential PET-MAD (120 atoms): 1,586 s on 16 vCPUs (Intel Xeon).", "a search for a step's saddles with the learned potential PET-MAD (120 atoms): 2,509 s on 16 vCPUs (Intel Xeon).", "rev-vdW-DF2 search for a saddle and its ends in our DFT code, with the learned potential PET-MAD choosing the steps (120 atoms): 3,580 s on 16 vCPUs (Intel Xeon).", "r²SCAN+rVV10 single point on a slab in our DFT code, with a search for lower electronic states, 2 runs (105 to 120 atoms): 628 to 804 s each on 16 vCPUs (Intel Xeon).", "optB88-vdW single point on a slab in our DFT code, with a search for lower electronic states, 2 runs (105 to 120 atoms): 74 to 227 s each on 16 vCPUs (AMD EPYC, Intel Xeon).", "RPBE single point on a slab in our DFT code, with a search for lower electronic states, 2 runs (105 to 120 atoms): 79 to 85 s each on 16 vCPUs (AMD EPYC).", "rev-vdW-DF2 force constants of an adsorbate by finite differences in our DFT code, 3 runs (120 atoms): 754 to 1,582 s each on 16 vCPUs (AMD EPYC, Intel Xeon)."]}